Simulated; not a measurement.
{"formula": "TlCrO4Br", "space_group": "C2/m", "property": "Bader charges", "method": {"name": "r²SCAN, with Bader's analysis of the density", "program": "our DFT code", "known_error": "In our tests on over 100 crystals, our DFT code's and VASP's mean charges of an element differed by 0.01 e in the median, and by about 0.3 e at most, in perchlorates, where our DFT code's match a calculation with all the electrons."}, "notes": ["A Bader charge is not an oxidation state: in a salt it's usually smaller, and in an alloy it also counts how the atoms share the space.", "Our own script averages the atoms' charges, and gives any maximum of the density on a bond between two like atoms of a non-metal or metalloid to those atoms.", "The values leave out spin–orbit coupling.", "The remaining notes are on the crystal's structure and ground state.", "The gap in r²SCAN is typically 20 to 30% too narrow, by our tests."], "values": {"mean_charges_e": {"Tl": 1.61, "Cr": 2.22, "Br": -0.31, "O": -0.88}, "mean_basin_volumes_Å3": {"Tl": 17.0, "Cr": 7.4, "Br": 34.2, "O": 17.5}}, "structure": {"cell": {"a": 8.897, "b": 7.104, "c": 9.261, "beta": 115.2}, "sites": [["Tl", "4i", 0.0542, 0, 0.2296], ["Cr", "4i", 0.3093, 0, 0.6521], ["Br", "4i", 0.2256, 0, 0.0462], ["O", "4i", 0.1306, 0, 0.6619], ["O", "4i", 0.2755, 0, 0.4625], ["O", "8j", 0.0807, 0.315, 0.2575]], "relaxed_in": "r²SCAN", "starting_structure": "a calculated one from the Alexandria database"}, "ground_state": {"method": "r²SCAN", "program": "our DFT code", "energy_above_hull_meV_per_atom": 23, "magnetic_order": "none"}, "notes_on_the_results": {"notes": ["The basins leave out 3% of the cell, where the density is under 0.001 electrons per bohr³."]}, "run_times": {"this_property": ["Our DFT code, r²SCAN single point with Bader charges (14 atoms, 144 k-points): 55 s on 4 vCPUs (Intel Xeon)."]}}